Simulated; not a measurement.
{"formula": "Sc2Mg2CuAuZn2", "space_group": "P-4m2", "property": "electric field gradients and quadrupole couplings", "method": {"name": "r²SCAN", "program": "dft", "known_error": "In our tests on 74 crystals, 83 quadrupole couplings of various elements lay typically 10% from the measured ones, and within 25% four times in five, though small ones can be far off."}, "notes": ["Spin–orbit coupling is left out, which can move the gradients at and beside Au. In our tests it moved some heavy elements' by next to nothing, and Bi's in Bi₂Se₃ by over half."], "caution": "Some of these results are doubtful; see the notes after them.", "values": {"sites": null}, "structure": {"cell": {"a": 4.598, "c": 6.543}, "sites": [["Sc", "2g", 0, 0.5, 0.2436], ["Mg", "2g", 0, 0.5, 0.7554], ["Cu", "1a", 0, 0, 0], ["Au", "1c", 0.5, 0.5, 0.5], ["Zn", "1b", 0.5, 0.5, 0], ["Zn", "1d", 0, 0, 0.5]], "relaxed_in": "r²SCAN", "starting_structure": "a calculated one from the Open Quantum Materials Database"}, "ground_state": {"method": "r²SCAN", "program": "dft", "energy_above_hull_meV_per_atom": 24, "magnetic_order": "none"}, "notes_on_the_results": {"notes": ["The gradients are for atoms at rest. Vzz is the tensor's principal value of largest size, in 10²¹ V/m², and η its asymmetry. C_Q is the size of eQVzz/h, for ¹⁹⁷Au, which has spin 3/2 and Q = +547 mb (Stone, IAEA, INDC(NDS)-0833, 2021). A site's number counts its element's sites in the structure's order. None is given as a value, since a gradient at Au didn't settle.", "The gradient at Au didn't settle, since its Vzz of about −0.04 changes by 0.09 on a coarser mesh of k-points.", "Vzz at other sites: Sc −0.57 (with η = 0.91, so of unsure sign), Mg −0.11, Cu −0.14, Zn1 +1.68, Zn2 −1.64.", "At another element's site that isn't called unsure, a coarser mesh of k-points may change the gradient by up to a quarter, or by 0.04 × 10²¹ V/m² where it is small."]}, "run_times": {"this_property": ["r²SCAN single point with electric field gradients (8 atoms, 2,916 k-points, 800 eV cutoff): 70 s on 16 vCPUs (AMD EPYC).", "r²SCAN single point with electric field gradients (8 atoms, 1,372 k-points, 800 eV cutoff): 2.1 min on 4 vCPUs (AMD EPYC).", "Together these used 27 vCPU-minutes."]}}